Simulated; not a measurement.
{"title": "A matched pair for the selective deposition of HfO₂: HfCl₄, with Si(nPr)(OMe)₃ as the inhibitor, on Cu(111) and on TiO₂", "precursor": "HfCl₄ [hafnium tetrachloride]", "inhibitor": "Si(nPr)(OMe)₃ [trimethoxy(propyl)silane]", "co-reactant": "H₂O [water]", "series": ["Selective deposition: HfCl₄ [hafnium tetrachloride], after each inhibitor, on two surfaces. The first is bare Cu(111), and the second is amorphous TiO₂ with 4.1 OH per nm²", "Selective deposition: HfCl₄ [hafnium tetrachloride], after Si(nPr)(OMe)₃ [trimethoxy(propyl)silane], on two surfaces. The first is bare Cu(111), and the second is each member in turn"], "method": "Plane-wave PAW DFT, on periodic slabs. Learned potentials quenched any glass and proposed the poses and paths, and r²SCAN+rVV10 refined the lowest, so it gives the structures, bond lengths and charges. The other functionals' energies are single points on those structures, with hybrids only where the slab has a gap. A lower pose or path may exist, and only a few sorts of first reaction were searched. On a layer those were up to three sorts at what is left of the surface, and one attack on the inhibitor.", "known_errors": "Such calculations failed our test of whether they predict a measured selectivity. A kinetic rule, which we fixed beforehand, turned their energies into a call of growth on one surface, on the other, or with no selectivity. It was right for 22 of 50 published cases (44%), where always saying “no selectivity” is right for 25. Of the 25 selective cases it got 6 and had 3 backwards, and it called 9 of the other 25 selective. Where all the functionals agreed it was right for 19 of 38. On 24 further cases it got 11, as does that same guess. This tests the slabs, the energies and that rule together, and says nothing of any one energy's accuracy. The simpler comparisons of rates that are given here weren't tested themselves, and neither they nor the methods' agreement should be read as a forecast of whether or where a film grows. Each surface is one small, ideal patch, which is taken to stay as it is. A rate is that of the most reactive site that was found, however scarce, so a face with few such sites can seem as reactive as one with many. Steps, grain boundaries, dirt, later reactions, the precursor's decomposition in the gas and the growth of nuclei are left out, so a ratio of first steps' rates isn't a film's selectivity. This method's transition states missed our check against measurements: r²SCAN+rVV10 put 18 of 19, mostly of small molecules on silicon and metals, lower against the gas than experiments do, and was off by 0.38 eV on average (76% of their mean size, or 3.7 decades in a rate at 250 °C), and rev-vdW-DF2 by 0.30 eV (59%). A second check judged r²SCAN+rVV10's mean errors by pass marks that we fixed beforehand. Its measurements are mostly of small molecules, and its desorptions mostly of weakly bound ones, near 200 K. The 55 free-energy barriers to desorption from metals were 22% off, mostly too high, which passes, but is no better than guessing one value for all (rev-vdW-DF2 was 30% off, mostly too low, and misses). Without Au and Ag r²SCAN+rVV10's error is 32%, which would miss. The 31 on bare oxides and graphite were 18% off, which passes (rev-vdW-DF2 was 29% off, and misses). The 20 prefactors of desorption were 1.5 decades off, mostly too high, which only just passes, but is no better than guessing one value for all. The 16 free-energy barriers to a first reaction on metals were 26% off, mostly too low, which misses (rev-vdW-DF2 was 26% off, mostly too low, and misses). The 14 free-energy barriers to a layer's decomposition on metals were 51% off, mostly too high, which misses, and is no better than guessing one value for all (rev-vdW-DF2 was 50% off, and misses). The worst was four times too high, in a perfect layer that left its fragments no free site, and 3 more layers gave no value. The 10 chances that a precursor reacts at a collision were 4.2 decades off, too high in 8, which misses, and is no better than guessing one value for all (rev-vdW-DF2 was 4.0 decades off, too high in 8, and misses). About half of those references are our estimates from the dose that saturates a face, whereas the calculation is for its best site. The 12 chances that H₂ or CH₄ reacts at a collision with a metal were 1.6 decades off, too high in 12, which passes (rev-vdW-DF2 was 1.0 decades off, too high in 10, and passes). The 43 full layers' densities were 27% off, which misses. On metals the outcome was right for 42 of 43 molecules that react on heating, and 18 of 27 that leave whole, which misses. Another 5 of its slowest cases hadn't ended. No rate was checked for a precursor of Mo, Ru or Hf, on a native oxide, or for any precursor on a layer.", "definitions": "Energies are electronic ones, in eV, with no zero-point term. A binding energy, a top and a reaction energy count from the surface and the molecule apart, and are negative where they lie lower. A reaction's top is its highest saddle, or what stands in for one, and its products may lie higher still. Its barrier is that top above the whole molecule's bound state, as it's given. No barrier was searched between that state and the gas or a path's start, so the desorption barrier is taken as the binding's size. A reaction's values are those of the site where its path was followed, and its product may lie lower at another. A table of the fastest reaction's rates takes each method's own fastest at each temperature. But on a layer each reaction's way in from the gas was followed too, and gives the top where it's the harder step. A layer's loss counts from the intact layer, with any co-reactant apart. It's that of one of the better-held molecules, so a weaker one may go sooner, and the last ones later. A method that has no value for it is given r²SCAN+rVV10's in the fates. Those and the uptakes are a freshly dosed layer's, before any co-reactant. A star marks what is bound to the surface, and ·H a molecule or ligand that has taken up a hydrogen.", "rates": {"about": "Rates are by transition-state theory, from each named method's energies on r²SCAN+rVV10's structures, with a value for each temperature. The spread is the range of the methods' logarithms. rev-vdW-DF2 and optB88-vdW are close kin, so their agreement shows little. Gases are ideal, with their translation, rigid rotation, symmetry number and spin. Calculated vibrations are r²SCAN+rVV10's harmonic ones, of the whole molecule and of the surface's light atoms that it engages. A small imaginary one counts as real, and any under 50 cm⁻¹ is raised to that. Estimated vibrations come from a rule of ours, which turns a gas's rigid motions into soft vibrations and is fitted to calculated ones, so their prefactors are only typical ones. On 919 calculated states, most of them outside that fit, it misses the free energy's thermal part by 12% on average (about 13-fold in a rate at 280 °C), and by far more with bulky ligands, so it's shifted to match a like calculated state where there is one. Every site is taken to cover 0.2 nm², to match the calculated one, to ignore its neighbours and to trap each molecule that strikes it while it's empty. Desorption follows from that by detailed balance. “At once” marks a constant over kT/h, about 10¹³ s⁻¹, where this theory fails and no spread is given. A reaction's rate is how fast an unreacted site is converted for good, if that were its only reaction. A product can fall back until its by-product leaves, or until a further step uses it up, which is assumed to take a second. Only the time that a site spends unreacted is counted, unless a reaction's note says otherwise, so a rate can exceed that step's. A layer's group that leaves as a molecule counts as lost only once it's in the gas. An H atom that splits off an arriving molecule on a metal is assumed not to return. The rate includes the wait for a molecule, so it can't exceed the collisions, and methods that all reach that limit may still differ on the barrier. Tunnelling, other conformers and a weakly bound molecule's free gliding are left out, so the spread isn't the whole error. These are single steps on an ideal face, and not rates of growth.", "celsius": [150, 250, 350], "pressures_Pa": {"precursor": 10, "inhibitor": 100, "co-reactant": 100}}, "surfaces": {"Cu(111)": {"is": "bare Cu(111)", "work_function_eV": {"r²SCAN+rVV10": 4.93}}, "TiO₂": {"is": "amorphous TiO₂ with 4.1 OH per nm²", "note": "This is one patch of 1.5 nm² of one glass, whose sites differ from each other and from other patches'. It has a hollow about 5 Å deep.", "slab's_band_edges_from_the_vacuum_eV": {"r²SCAN+rVV10": {"highest_filled": -7.82, "lowest_empty": -4.6}, "HSE06-D3(BJ)": {"highest_filled": -8.55, "lowest_empty": -4.15}}}}, "precursor_on_the_clean_surfaces": {"Cu(111)": {"cell": "0.88 nm², 64 atoms before the gas, 4×4 k-points and 510 eV", "whole_molecule": {"held_by": "4 bonds between its Hf and the face's Cu and 3 bonds between its Cl and the face's Cu", "shortest_distances_Å": {"its Hf to the face's Cu": 2.51, "its Cl to the face's Cu": 2.43}, "its_most_stretched_bond": "Hf–Cl, by 8%", "bader_charge_of_the_bound_molecule_e": -0.3, "binding_energy_eV": {"r²SCAN+rVV10": -1.24, "rev-vdW-DF2": -0.72, "optB88-vdW": -0.78, "spread": "0.52 eV (42%)"}, "vibrations": "calculated", "desorption": {"log10_prefactor_per_second_at_250_C": 16.5, "log10_rate_constant_per_second": {"r²SCAN+rVV10": [3.0, 5.6, 7.4], "rev-vdW-DF2": [9.2, 10.6, 11.6], "optB88-vdW": [8.5, 10.1, 11.1], "spread": [6.2, 5.0, 4.2]}}}, "fastest_reaction_by_r²SCAN+rVV10_at_250_C": {"equation": "HfCl₄ → HfCl₃* + Cl*", "doubts": ["Some of these results are doubtful; see the notes after them."], "sort": "scission of its Hf–Cl bond", "lengths_at_its_top_Å": {"Hf–Cl, parting": 2.95}, "bader_charge_of_the_gas's_atoms_at_its_end_e": -0.21, "reaction_energy_eV": {"r²SCAN+rVV10": -1.19, "rev-vdW-DF2": -0.71, "optB88-vdW": -0.77, "spread": "0.48 eV (40%)"}, "vibrations": "calculated", "log10_prefactor_per_second_at_250_C": 12.8, "notes_on_the_results": {"doubts": ["By r²SCAN+rVV10 at 250 °C its product mostly falls back, so its rate rests on the assumed further step, and would be higher if that is quicker, as when its parts move apart on the metal or one of them desorbs."]}}}, "TiO₂": {"cell": "1.46 nm², 117 atoms before the gas, 1×1 k-points and 540 eV", "whole_molecule": {"held_by": "2 bonds between its Hf and the face's O and 1 bond between its Cl and the face's Ti", "shortest_distances_Å": {"its Hf to the face's O": 2.14, "its Cl to the face's Ti": 2.54}, "its_most_stretched_bond": "Hf–Cl, by 15%", "bader_charge_of_the_bound_molecule_e": -0.06, "binding_energy_eV": {"r²SCAN+rVV10": -2.11, "rev-vdW-DF2": -1.74, "optB88-vdW": -1.96, "HSE06-D3(BJ)": -2.34, "ωB97M-V": -2.22, "spread": "0.60 eV (28%)"}, "vibrations": "calculated", "desorption": {"log10_prefactor_per_second_at_250_C": 17.7, "log10_rate_constant_per_second": {"r²SCAN+rVV10": [-6.1, -1.5, 1.5], "rev-vdW-DF2": [-1.6, 2.1, 4.6], "optB88-vdW": [-4.2, 0.0, 2.8], "HSE06-D3(BJ)": [-8.8, -3.7, -0.3], "ωB97M-V": [-7.3, -2.5, 0.7], "spread": [7.2, 5.8, 4.9]}}}, "fastest_reaction_by_r²SCAN+rVV10_at_250_C": {"equation": "O–H* + HfCl₄ → O–HfCl₃* + HCl", "sort": "exchange of its Cl with the face's O–H", "lengths_at_its_top_Å": {"O–H, parting": 1.42, "H–Cl, forming": 1.43, "Hf–O, forming": 2.1}, "reaction_energy_with_the_by_product_in_the_gas_eV": {"r²SCAN+rVV10": -1.1, "rev-vdW-DF2": -0.93, "optB88-vdW": -1.07, "HSE06-D3(BJ)": -1.35, "ωB97M-V": -1.19, "spread": "0.42 eV (38%)"}, "desorption_barrier_of_the_by_product_eV": {"r²SCAN+rVV10": 0.54, "rev-vdW-DF2": 0.43, "optB88-vdW": 0.53, "HSE06-D3(BJ)": 0.5, "ωB97M-V": 0.54, "spread": "0.11 eV (20%)"}, "vibrations": "calculated and estimated", "log10_prefactor_per_second_at_250_C": 13.0}, "other_reactions": [{"equation": "HfCl₄ → HfCl₃* + Cl*", "r²SCAN+rVV10": {"reaction_energy_eV": -1.79}, "notes_on_the_results": {"doubts": ["At 250 °C its product mostly falls back."]}}]}}, "inhibitor_on_the_clean_surfaces": {"Cu(111)": {"cell": "1.48 nm², 108 atoms before the gas, 3×3 k-points and 540 eV", "whole_molecule": {"held_by": "no bond or hydrogen bond, going by distances", "shortest_distances_Å": {"its O to the face's Cu": 2.24}, "bader_charge_of_the_bound_molecule_e": -0.05, "binding_energy_eV": {"r²SCAN+rVV10": -1.28, "rev-vdW-DF2": -0.89, "optB88-vdW": -1.09, "spread": "0.39 eV (30%)"}, "vibrations": "calculated", "desorption": {"log10_prefactor_per_second_at_250_C": 18.7, "log10_rate_constant_per_second": {"r²SCAN+rVV10": [4.3, 7.1, 8.9], "rev-vdW-DF2": [9.0, 10.9, 12.1], "optB88-vdW": [6.6, 8.9, 10.5], "spread": [4.7, 3.8, 3.2]}}}, "fastest_reaction_by_r²SCAN+rVV10_at_250_C": {"equation": "Si(nPr)(OMe)₃ → C₆H₁₅O₃Si* + H*, by C–H scission", "doubts": ["Some of these results are doubtful; see the notes after them."], "sort": "scission of one of its C–H bonds", "lengths_at_its_top_Å": {"C–H, parting": 1.71}, "bader_charge_of_the_gas's_atoms_at_its_end_e": -0.66, "reaction_energy_eV": {"r²SCAN+rVV10": -0.72, "rev-vdW-DF2": -0.12, "optB88-vdW": -0.22, "spread": "0.60 eV (83%)"}, "vibrations": "calculated and estimated", "log10_prefactor_per_second_at_250_C": 12.2, "notes_on_the_results": {"doubts": ["By r²SCAN+rVV10 at 250 °C its H could return within a second, so its rate holds only if that H is carried off.", "Its reaction energy is that of a lower form of the product, to which no way was calculated."]}}, "other_reactions": [{"equation": "Si(nPr)(OMe)₃ → Si(nPr)(OMe)₂* + OMe*", "doubts": ["Some of these results are doubtful; see the notes after them."], "r²SCAN+rVV10": {"reaction_energy_eV": -0.55}, "notes_on_the_results": {"doubts": ["At 250 °C its product mostly falls back.", "Its reaction energy is that of a lower form of the product, to which no way was calculated."]}}]}, "TiO₂": {"cell": "1.46 nm², 117 atoms before the gas, 1×1 k-points and 540 eV", "whole_molecule": {"held_by": "1 bond between its O and the face's Ti and 1 hydrogen bond between its O and the face's H", "shortest_distances_Å": {"its O to the face's Ti": 2.36, "its O to the face's H": 1.58}, "bader_charge_of_the_bound_molecule_e": 0.09, "binding_energy_eV": {"r²SCAN+rVV10": -1.39, "rev-vdW-DF2": -1.17, "optB88-vdW": -1.49, "HSE06-D3(BJ)": -1.49, "ωB97M-V": -1.43, "spread": "0.32 eV (23%)"}, "vibrations": "calculated", "desorption": {"log10_prefactor_per_second_at_250_C": 20.5, "log10_rate_constant_per_second": {"r²SCAN+rVV10": [5.1, 8.1, 10.0], "rev-vdW-DF2": [7.8, 10.2, 11.9], "optB88-vdW": [4.0, 7.2, 9.3], "HSE06-D3(BJ)": [4.0, 7.2, 9.3], "ωB97M-V": [4.7, 7.7, 9.7], "spread": [3.8, 3.0, 2.6]}}}, "fastest_reaction_by_r²SCAN+rVV10_at_250_C": {"equation": "O–H* + Si(nPr)(OMe)₃ → O–Si(nPr)(OMe)₂* + MeOH", "doubts": ["Some of these results are doubtful; see the notes after them."], "sort": "exchange of its OMe with the face's O–H", "lengths_at_its_top_Å": {"O–H, parting": 2.22, "Si–O, parting": 3.25, "H–O, forming": 0.97, "Si–O, forming": 1.65}, "reaction_energy_with_the_by_product_in_the_gas_eV": {"r²SCAN+rVV10": -0.36, "rev-vdW-DF2": -0.19, "optB88-vdW": -0.44, "HSE06-D3(BJ)": -0.6, "ωB97M-V": -0.47, "spread": "0.41 eV (114%)"}, "desorption_barrier_of_the_by_product_eV": {"r²SCAN+rVV10": 0.46, "rev-vdW-DF2": 0.38, "optB88-vdW": 0.5, "HSE06-D3(BJ)": 0.33, "ωB97M-V": 0.45, "spread": "0.17 eV (37%)"}, "vibrations": "calculated", "log10_prefactor_per_second_at_250_C": 12.6, "notes_on_the_results": {"doubts": ["One of its bonds parts where no saddle was located, so its saddle is that of another stage.", "Its saddle is very loose, or another motion's."]}}, "other_reactions": [{"equation": "Si(nPr)(OMe)₃ → Si(nPr)(OMe)₂* + OMe*", "doubts": ["Some of these results are doubtful; see the notes after them."], "r²SCAN+rVV10": {"reaction_energy_eV": -1.61}, "notes_on_the_results": {"doubts": ["At 250 °C its product mostly falls back.", "Its saddle is DFT's version of a proposed path's top, and wasn't joined to the reactants and the product, so a higher one may lie on the way."]}}]}}, "inhibitor_layers": {"Cu(111)": {"form": "a layer of SiC₆H₁₅O₃ from Si(nPr)(OMe)₃, held by C–Cu and O–Cu bonds (Si(nPr)(OMe)₃ → SiC₆H₁₅O₃* + ½ H₂)", "molecules_in_the_cell": 3, "molecules_per_nm2": 2.0, "height_Å": 6.2, "bonds_to_the_face": {"C–Cu": {"for_each_molecule": 1.0, "mean_Å": 2.05}}, "share_of_the_face_hidden_from_above": 0.94, "widest_opening_from_above_Å": 1.5, "widest_opening_with_one_missing_Å": 4.8, "energy_of_adding_the_first_eV": {"r²SCAN+rVV10": -0.35, "rev-vdW-DF2": 0.07, "optB88-vdW": -0.09, "spread": "0.42 eV (120%)"}, "notes_on_the_results": {"doubts": ["By r²SCAN+rVV10 this form wouldn't be taken up in 100 s at 100 Pa and then stay for a second, between 100 and 300 °C, so the layer may not form.", "At 200 °C, with the inhibitor at 100 Pa and what it gives off at 0.1 Pa, this layer's free energy is about 1.4 eV a cell above that of the clean face, by r²SCAN+rVV10 and a lone molecule's thermal terms. So it would fill only with more of the inhibitor, or less of that gas."]}}, "TiO₂": {"form": "a layer of SiC₅H₁₃O₂ from Si(nPr)(OMe)₃, held by Si–O and O–Ti bonds, in place of some of the face's H (Si(nPr)(OMe)₃ + H* → SiC₅H₁₃O₂* + CH₄O)", "doubts": ["Some of these results are doubtful; see the notes after them."], "molecules_in_the_cell": 3, "molecules_per_nm2": 2.0, "height_Å": 4.0, "bonds_to_the_face": {"Si–O": {"for_each_molecule": 1.0, "mean_Å": 1.63}, "O–Ti": {"for_each_molecule": 0.3, "mean_Å": 2.22}}, "share_of_the_face_hidden_from_above": 0.84, "widest_opening_from_above_Å": 2.9, "widest_opening_with_one_missing_Å": 5.1, "face's_protons_left_in_the_cell": {"O–H": 3}, "energy_of_adding_the_first_eV": {"r²SCAN+rVV10": -1.25, "rev-vdW-DF2": -1.06, "optB88-vdW": -1.29, "HSE06-D3(BJ)": -1.37, "ωB97M-V": -1.32, "spread": "0.31 eV (25%)"}, "loss_by_heat": {"equation": "C₅H₁₃O₂Si* + H* → C₃H₈ + C₂H₆O₂Si*", "doubts": ["Some of these results are doubtful; see the notes after them."], "reaction_energy_with_the_by_product_in_the_gas_eV": {"r²SCAN+rVV10": 0.2, "rev-vdW-DF2": 0.13, "optB88-vdW": 0.4, "HSE06-D3(BJ)": 0.34, "ωB97M-V": 0.42, "spread": "0.29 eV (145%)"}, "vibrations": "calculated", "log10_rate_per_molecule_per_second": {"r²SCAN+rVV10": [-8.1, -4.0, -1.2], "rev-vdW-DF2": [-7.5, -3.5, -0.8], "optB88-vdW": [-10.0, -5.6, -2.5], "HSE06-D3(BJ)": [-9.8, -5.4, -2.4], "ωB97M-V": [-11.7, -6.9, -3.6], "spread": [4.2, 3.4, 2.8]}, "notes_on_the_results": {"doubts": ["A stretch of its way has no located saddle, and a higher one may lie there.", "The layer is crowded, in that its weakest molecule gains 0.6 eV less than a lone one in r²SCAN+rVV10. Any one molecule's loss can relieve that, so a fast loss may only thin the layer."]}}, "loss_by_H₂O": {"equation": "C₅H₁₃O₃Si* + H₂O → C₅H₁₄O₃Si + OH*", "doubts": ["Some of these results are doubtful; see the notes after them."], "note": "In r²SCAN+rVV10 its top is crossed far faster than this, and the rate is set by the escape of what leaves.", "reaction_energy_with_the_by_product_adsorbed_eV": {"r²SCAN+rVV10": 0.1, "rev-vdW-DF2": 0.23, "optB88-vdW": 0.16, "HSE06-D3(BJ)": 0.28, "ωB97M-V": 0.16, "spread": "0.18 eV (180%)"}, "reaction_energy_with_the_by_product_in_the_gas_eV": {"r²SCAN+rVV10": 1.41, "rev-vdW-DF2": 1.24, "optB88-vdW": 1.53, "HSE06-D3(BJ)": 1.51, "ωB97M-V": 1.54, "spread": "0.30 eV (21%)"}, "vibrations": "calculated and estimated", "log10_rate_per_molecule_per_second": {"r²SCAN+rVV10": [-7.7, -4.5, -2.4], "rev-vdW-DF2": [-5.5, -3.0, -1.8], "optB88-vdW": [-9.0, -5.6, -3.4], "HSE06-D3(BJ)": [-8.8, -5.4, -3.2], "ωB97M-V": [-9.1, -5.7, -3.4], "spread": [3.6, 2.7, 1.6]}, "notes_on_the_results": {"doubts": ["The layer is crowded, in that its weakest molecule gains 0.6 eV less than a lone one in r²SCAN+rVV10. Any one molecule's loss can relieve that, so a fast loss may only thin the layer."]}}, "notes_on_the_results": {"doubts": ["Its first molecule's energy is -1.25 eV in r²SCAN+rVV10, where the separate calculation of its reactions on the clean face gave -0.53, at another site or in another pose or cell."]}}}, "precursor_on_a_full_layer": {"Cu(111)": "It wasn't calculated, since this layer isn't shown to stay at any of these temperatures, by any of the methods.", "TiO₂": {"cell": "1.46 nm², with 177 atoms in the slab and its layer, 1×1 k-points and a cutoff of 540 eV", "not_searched": ["The clean face's reaction HfCl₄ → HfCl₃* + Cl* wasn't searched here."], "whole_molecule": {"held_by": "bonding of its Hf to an inhibitor's O", "shortest_distances_Å": {"its Hf to an inhibitor's O": 2.27}, "height_of_its_Hf_above_the_undisturbed_layer's_highest_heavy_atom_Å": -0.1, "bader_charge_of_the_bound_molecule_e": -0.11, "binding_energy_eV": {"r²SCAN+rVV10": -1.51, "rev-vdW-DF2": -1.22, "optB88-vdW": -1.46, "HSE06-D3(BJ)": -1.48, "ωB97M-V": -1.67, "spread": "0.45 eV (30%)"}, "vibrations": "estimated", "desorption": {"log10_prefactor_per_second_at_250_C": 17.8, "log10_rate_constant_per_second": {"r²SCAN+rVV10": [-0.1, 3.4, 5.7], "rev-vdW-DF2": [3.3, 6.1, 7.9], "optB88-vdW": [0.5, 3.8, 6.1], "HSE06-D3(BJ)": [0.2, 3.6, 5.9], "ωB97M-V": [-2.0, 1.8, 4.4], "spread": [5.3, 4.3, 3.5]}}}, "notes_on_the_results": {"doubts": ["The whole precursor binds more strongly once it has entered between the inhibitors, which is listed as a reaction."]}}}, "precursor_on_a_layer_with_one_molecule_missing": {"Cu(111)": "It wasn't calculated, since this layer isn't shown to stay at any of these temperatures, by any of the methods.", "TiO₂": {"cell": "1.46 nm², with 157 atoms in the slab and its layer, 1×1 k-points and a cutoff of 540 eV", "not_searched": ["The clean face's reaction HfCl₄ → HfCl₃* + Cl* wasn't searched here."], "whole_molecule": {"held_by": "bonding of its Hf to the face's O and bonding of its Cl to the face's Ti", "shortest_distances_Å": {"its Cl to the face's Ti": 2.58, "its Hf to the face's O": 2.15}, "height_of_its_Hf_above_the_undisturbed_layer's_highest_heavy_atom_Å": -1.5, "bader_charge_of_the_bound_molecule_e": -0.06, "binding_energy_eV": {"r²SCAN+rVV10": -1.82, "rev-vdW-DF2": -1.5, "optB88-vdW": -1.79, "HSE06-D3(BJ)": -2.09, "ωB97M-V": -2.0, "spread": "0.59 eV (32%)"}, "vibrations": "estimated", "desorption": {"log10_prefactor_per_second_at_250_C": 17.9, "log10_rate_constant_per_second": {"r²SCAN+rVV10": [-4.0, 0.2, 3.0], "rev-vdW-DF2": [-0.2, 3.3, 5.6], "optB88-vdW": [-3.6, 0.5, 3.3], "HSE06-D3(BJ)": [-7.1, -2.3, 0.9], "ωB97M-V": [-6.1, -1.5, 1.6], "spread": [6.9, 5.6, 4.7]}}}, "fastest_reaction_by_r²SCAN+rVV10_at_250_C": {"equation": "O–H* + HfCl₄ → O–HfCl₃* + HCl", "doubts": ["Some of these results are doubtful; see the notes after them."], "sort": "exchange of its Cl with the face's O–H", "lengths_at_its_top_Å": {"O–H, parting": 1.39, "H–Cl, forming": 1.44, "Hf–O, forming": 2.2}, "reaction_energy_with_the_by_product_in_the_gas_eV": {"r²SCAN+rVV10": -0.68, "rev-vdW-DF2": -0.5, "optB88-vdW": -0.68, "HSE06-D3(BJ)": -0.9, "ωB97M-V": -0.81, "spread": "0.40 eV (59%)"}, "desorption_barrier_of_the_by_product_eV": {"r²SCAN+rVV10": 0.57, "rev-vdW-DF2": 0.45, "optB88-vdW": 0.57, "HSE06-D3(BJ)": 0.55, "ωB97M-V": 0.57, "spread": "0.12 eV (21%)"}, "vibrations": "calculated and estimated", "log10_prefactor_per_second_at_250_C": 13.1, "notes_on_the_results": {"doubts": ["Its saddle wasn't followed down to the reactants and the products.", "Other bonds changed too, or an inhibitor was pushed up, and the energies include that."]}}, "other_reactions": [{"equation": "O–[C₅H₁₃O₂Si]* + HfCl₄ → O–HfCl₃* + [C₅H₁₃O₂Si]Cl*, where the inhibitor's group is in square brackets", "doubts": ["Some of these results are doubtful; see the notes after them."], "r²SCAN+rVV10": {"reaction_energy_eV": -0.55}, "notes_on_the_results": {"doubts": ["At 250 °C its product mostly falls back.", "Other bonds changed too, or an inhibitor was pushed up, and the energies include that."]}}]}}, "comparison": {"about": "These are calculated steps on ideal slabs, and no forecast of whether or where a film grows, even where the methods agree. A rule that we built on such steps called 22 of 50 published cases of selective deposition rightly (44%), where always saying “no selectivity” gets 25. What follows comes from the same states as the rates above. The precursor's uptake is how often an empty site gains it for at least a second. Where the bound molecule stays that long, every collision is assumed to count, less any that a calculated saddle before that state turns back. Otherwise it's the collisions times the chance of its likeliest reaction that leaves its central atom there. It has a range where a product can fall back or carry that atom off, or where the whole molecule, if it ignored its neighbours, would fill most sites but leaves within a second, as the further step that uses that state up takes a second or no time. Where r²SCAN+rVV10 has a by-product leave within that second, its calculated exit is the further step, and gives no range. By our own criterion the inhibitor stays where a lone molecule takes the layer's form within 100 s at 100 Pa, and then can't return to the gas within a second. A form that loses an H to a metal, or an acidic one to a bare metallic nitride's N or a metal's adsorbed O (whose hop to the metal is assumed), stays instead unless it's over 0.2 eV uphill in free energy, with that H adsorbed or gone as H₂ at 0.1 Pa, and always where we lack the H's energy. The layer is then taken to be complete, unless heat removes one of its molecules, or takes one over the top of a scission on a metal (other than a β hydrogen's), within a second, which may only thin it, and the precursor then has no rate. Nor has it where a form that wouldn't last crosses such a top, or loses one of two fragments other than H, sooner than it returns to the gas. Otherwise, where no form stays the surface is taken to be clean, though a few molecules may still break there, and where only another form does, whose layer wasn't calculated, the precursor has no rate. A layer is full by our own cut-off on what a further molecule gains, and a missing molecule's site is as it was before the inhibitor came. Further bonds, cross-links and reactions of a molecule's leftover ligands are left out, and only a few sorts of loss were searched. A form that has given off a by-product is assumed not to return, though on a hydroxylated oxide it might, by taking a neighbouring OH's proton.", "the_inhibitor's_fate": {"Cu(111)": {"r²SCAN+rVV10": ["doesn't stay", "doesn't stay", "doesn't stay"], "rev-vdW-DF2": ["doesn't stay", "doesn't stay", "doesn't stay"], "optB88-vdW": ["doesn't stay", "doesn't stay", "doesn't stay"]}, "TiO₂": {"r²SCAN+rVV10": ["stays", "stays", "stays"], "rev-vdW-DF2": ["stays", "stays", "thins or decomposes"], "optB88-vdW": ["stays", "stays", "stays"], "HSE06-D3(BJ)": ["stays", "stays", "stays"], "ωB97M-V": ["stays", "stays", "stays"]}}, "log10_of_the_precursor's_uptake_on_Cu(111)_over_that_on_TiO₂": {"without the inhibitor": {"r²SCAN+rVV10": ["-3.0 to 0.0", "-5.5 to 0.0", "-7.2 to 0.0"], "rev-vdW-DF2": ["-8.8 to 0.0", "-10.2 to 0.0", "-11.1 to -0.1"], "optB88-vdW": ["-8.1 to 0.0", "-9.6 to 0.0", "-10.6 to 0.0"], "spread": [5.8, 4.7, 3.9]}}, "at_250_C": {"the inhibitor": "By r²SCAN+rVV10, on Cu(111) the inhibitor doesn't stay, and on TiO₂ it stays. On TiO₂ each of its molecules keeps a reactive group on its Si, whose further reactions are left out.", "without the inhibitor": "By r²SCAN+rVV10, on Cu(111) the precursor is taken up by reacting (HfCl₄ → HfCl₃* + Cl*), at about 10^-1 s⁻¹, or at about 10^4 s⁻¹ if that product, which can fall back, is used up at once. On TiO₂ the precursor binds by 2.1 eV and stays, and is assumed to be taken up at every collision, which is an upper limit, as any barrier on its way in is left out. Its calculated uptake is left undecided between the two by all 3 methods."}}, "run_times": {"about": "Measured hours of all the calculations that this pair draws on, most of which other records share. A card is a GPU.", "programs": ["dft", "dft", "PET-MAD-S 1.6.0", "simple-dftd3 1.7"], "r²SCAN+rVV10": {"core_hours": 1438.04}, "rev-vdW-DF2": {"core_hours": 98.51}, "optB88-vdW": {"core_hours": 110.6}, "HSE06-D3(BJ)": {"core_hours": 174.76, "card_hours": 0.13}, "ωB97M-V": {"core_hours": 451.49, "card_hours": 0.33}, "searches, and other runs": {"core_hours": 667.53, "card_hours": 0.27}}}